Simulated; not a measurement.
{"formula": "Ru2FeSi", "space_group": "Fm-3m", "property": "surface energy and work function", "of": {"face": "(1 1 1)", "terminations": ["Si, with Ru at 0.85 Å beneath it as cut", "Ru, with Fe at 0.85 Å beneath it as cut"]}, "method": {"name": "r²SCAN on a slab", "program": "dft", "known_error": "In our r²SCAN tests on four faces of Fe and Ni, work functions were 0.25 to 1.0 eV too low, and Fe's mean surface energy matched measurement; other magnets' are untested."}, "notes": ["Those differ slightly, which adds to the error of any difference between the runs, and can by itself fail a check.", "The slab was started in the crystal's magnetic order, and no other was tried at the face.", "The surface stress is rough: in our test on one face of a metal, it went from 0.8 to 1.9 N/m with the mesh and the thickness.", "The moments are sizes, for each element's outermost atoms, however deep those lie. Each is within a sphere whose radius is about 0.4 of its atom's shortest bond, so a change in that bond at the face changes the value by that alone.", "The cut breaks 26.8 Ru–Si (2.54 Å), 20.1 Fe–Si (2.94 Å), 20.1 Ru–Ru (2.94 Å) and 13.4 Ru–Fe (2.54 Å) bonds per nm², for the two new faces together.", "The slab's two sides differ, so its energy and stress are their means, and any pair of numbers is in the order of the terminations.", "The slab is bare and stoichiometric. A learned potential (PET-OMat) chose its cut and starting positions, from which r²SCAN relaxed it, with its middle held. A reconstruction may have been missed, and no other thickness was tried.", "The remaining notes are on the crystal's structure and ground state.", "r²SCAN can give a metal moments that are too large, or that the real one lacks, and can choose the wrong order."], "structure": {"cell": {"a": 5.872}, "sites": [["Ru", "8c", 0.25, 0.25, 0.25], ["Fe", "4a", 0, 0, 0], ["Si", "4b", 0.5, 0.5, 0.5]], "relaxed_in": "r²SCAN", "starting_structure": "a calculated one from the Materials Project", "slab": {"atoms": 16, "thickness_A": 13.6, "surface_cell": {"a": 4.15, "b": 4.15, "gamma": 120.0}}}, "values": {"mean_surface_energy_J_per_m2": 3.0, "work_function_eV": [5.21, 4.0], "mean_tensile_surface_stress_averaged_over_directions_N_per_m": 1.9, "outer_atoms_move_out_from_slab_middle_A": [{"Si": -0.24}, {"Ru": -0.14}], "moment_within_spheres_of_topmost_atoms_μB": [{"Ru": 0.19, "Fe": 3.0}, {"Ru": 1.1, "Fe": 3.17}], "their_moment_within_spheres_in_the_crystal_μB": [{"Ru": 0.44, "Fe": 3.21}, {"Ru": 0.44, "Fe": 3.21}]}, "ground_state": {"method": "r²SCAN", "program": "dft", "energy_above_hull_meV_per_atom": 0, "magnetic_order": "ferromagnetic"}, "notes_on_the_results": {"notes": ["Another cut of this face gives 2.96 J/m²."]}, "run_times": {"this_property": ["The learned potential PET-OMat, first guess at the structure, which DFT may not use (4 atoms): 8 s on 4 vCPUs (AMD EPYC).", "The learned potential PET-OMat, screening and relaxations of candidate slabs, 3 runs (at most 96 atoms): from 16 s (1 face) to 38 s (7 faces) on 16 vCPUs (Intel Xeon), summing to 78 s.", "r²SCAN relaxation in a fixed cell, 4 runs (spin-polarised, cell with vacuum): from 21 s (16 atoms, 81 k-points, 5 steps) to 89 s (32 atoms, 54 k-points, 5 steps) on 16 vCPUs (AMD EPYC), summing to 2.9 min.", "r²SCAN single point (20 atoms, 140 k-points, spin-polarised, cell with vacuum): 2.0 min on 16 vCPUs (AMD EPYC).", "r²SCAN single point, 3 runs (4 atoms, spin-polarised): from 59 s (3,920 k-points) to 2.1 min (4,480 k-points) on 4 vCPUs (AMD EPYC), summing to 4.2 min.", "r²SCAN single point, 4 runs (spin-polarised): from 29 s (16 atoms, 196 k-points, cell with vacuum) to 2.1 min (32 atoms, 112 k-points, cell with vacuum) on 16 vCPUs (AMD EPYC), summing to 4.3 min.", "Together these used 3.1 vCPU-hours.", "These runs were for 4 cuts of its faces together."]}}